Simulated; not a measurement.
{"formula": "ScNbS4", "space_group": "C2/m", "property": "Seebeck coefficient against doping and temperature", "of": {"carriers": "electrons"}, "method": {"name": "Boltzmann equation at a constant relaxation time, on HSE06's bands with spin–orbit coupling, as our own script fitted them to its levels and r²SCAN's", "program": "The DFT code and BoltzTraP2 26.3.1", "known_error": "In our tests on five undoped semimetals at 300 K, it had the wrong sign in two, and missed the measured coefficients by 8 to 79 μV/K, while it gave another, Fe₂VAl, a false gap of about 1 eV. In later tests with the DFT code on ScAs and WSi₂, whose bands overlap by over 1 eV, it had the right signs, and missed their small coefficients by up to 7 μV/K. In our tests on 16 doped crystals with gaps under 1 eV in r²SCAN, it missed 66 measured coefficients by 20 μV/K in the median, and nine in ten by under 70."}, "notes": ["BoltzTraP2 interpolated the bands from 477 k-points that symmetry leaves distinct, and misses further points near the edges by about 2 meV.", "The undoped values hang on the gap, and the coefficient above all on the assumption that electrons and holes have the same relaxation time. At 300 K they hold only for a perfect crystal, since a real one's defects can outnumber so few carriers.", "Each mass is that of one parabolic band with as many electrons and the same conductivity or Seebeck coefficient. Those are of the electrons alone, and count the undoped crystal's own among them.", "While one sign of carrier conducts, the coefficient depends on how the relaxation time changes with energy, and not on its length. The second set of values has scattering in proportion to the density of states, which in doped crystals missed measurements by more, nearly always falling short, and sometimes had the wrong sign.", "Doping only moves the Fermi level in the static crystal's bands, which is crude at 10²¹ per cm³. Phonon drag and polarons are left out, and whether the crystal can be so doped or so heated isn't calculated."], "caution": "Some of these results are doubtful; see the notes after them.", "structure": {"cell": {"a": 13.067, "b": 3.547, "c": 6.202, "beta": 118.35}, "sites": [["Sc", "2a", 0, 0, 0], ["Nb", "2d", 0, 0.5, 0.5], ["S", "4i", 0.1253, 0, 0.7814], ["S", "4i", 0.3767, 0, 0.6943]], "relaxed_in": "r²SCAN+rVV10", "starting_structure": "a calculated one from the Alexandria database"}, "values": {"net_doping_per_cm3": [1e+18, 1e+19, 1e+20, 1e+21], "seebeck_coefficient_microvolt_per_K": {"300 K": [-423, -242, -115, -40], "600 K": [-128, -316, -197, -67], "900 K": [-46, -120, -232, -88]}, "seebeck_coefficient_with_scattering_by_density_of_states_microvolt_per_K": {"300 K": [-321, -144, -39, -32], "600 K": [-216, -236, -104, -59], "900 K": [-116, -150, -154, -75]}, "seebeck_coefficient_by_axis_microvolt_per_K": {"best conducting": {"300 K": [-432, -249, -120, -44], "600 K": [-356, -361, -206, -71], "900 K": [-252, -283, -252, -91]}, "second": {"300 K": [-408, -228, -99, 5], "600 K": [243, -187, -158, -10], "900 K": [248, 190, -141, -35]}, "third": {"300 K": [-351, -174, -49, 0], "600 K": [215, 18, -102, -17], "900 K": [318, 295, 52, -104]}}, "conductivity_over_relaxation_time_1e18_per_ohm_m_s": {"300 K": [0.08, 0.77, 6.6, 49], "600 K": [0.34, 0.73, 6.0, 47], "900 K": [1.8, 1.9, 5.8, 45]}, "conductivity_over_relaxation_time_by_axis_1e18_per_ohm_m_s": {"best conducting": {"300 K": [0.18, 1.8, 16, 140], "600 K": [0.63, 1.7, 15, 130], "900 K": [3.2, 3.8, 15, 130]}, "second": {"300 K": [0.043, 0.41, 3.1, 9.5], "600 K": [0.3, 0.36, 2.4, 8.9], "900 K": [1.5, 1.3, 2.1, 8.2]}, "third": {"300 K": [0.015, 0.12, 0.51, 0.89], "600 K": [0.094, 0.095, 0.37, 0.83], "900 K": [0.59, 0.51, 0.37, 0.91]}}, "undoped_seebeck_coefficient_microvolt_per_K": {"300 K": -139, "600 K": -64, "900 K": -37}, "undoped_seebeck_coefficient_with_scattering_by_density_of_states_microvolt_per_K": {"300 K": -436, "600 K": -190, "900 K": -112}, "undoped_seebeck_coefficient_by_axis_microvolt_per_K": {"best conducting": {"300 K": -567, "600 K": -332, "900 K": -248}, "second": {"300 K": 427, "600 K": 297, "900 K": 254}, "third": {"300 K": -13, "600 K": 250, "900 K": 320}}, "undoped_conductivity_over_relaxation_time_1e18_per_ohm_m_s": {"300 K": 0.0046, "600 K": 0.32, "900 K": 1.8}, "undoped_conductivity_over_relaxation_time_by_axis_1e18_per_ohm_m_s": {"best conducting": {"300 K": 0.0073, "600 K": 0.55, "900 K": 3.1}, "second": {"300 K": 0.0052, "600 K": 0.32, "900 K": 1.5}, "third": {"300 K": 0.0013, "600 K": 0.098, "900 K": 0.6}}, "undoped_carriers_of_each_sign_per_cm3": {"300 K": 3.6e+16, "600 K": 2.9e+18, "900 K": 1.8e+19}, "fermi_level_above_the_conduction_band_bottom_eV": {"300 K": [-0.05, 0.01, 0.11, 0.33], "600 K": [-0.12, -0.06, 0.08, 0.32], "900 K": [-0.12, -0.1, 0.03, 0.31]}, "conductivity_mass_in_electron_masses": {"300 K": [0.35, 0.37, 0.43, 0.58], "600 K": [0.43, 0.43, 0.47, 0.6], "900 K": [0.49, 0.49, 0.51, 0.62]}, "seebeck_mass_in_electron_masses": {"300 K": [0.58, 0.63, 0.92, 1.3], "600 K": [0.88, 0.89, 1.0, 1.1], "900 K": [1.0, 1.0, 1.1, 1.0]}, "highest_power_factor_over_relaxation_time_1e10_W_per_m_K2_s": {"300 K": 9.4, "600 K": 28, "900 K": 45}, "doping_at_that_power_factor_per_cm3": {"300 K": 2e+20, "600 K": 4e+20, "900 K": 4e+20}, "seebeck_coefficient_at_that_power_factor_microvolt_per_K": {"300 K": -89, "600 K": -122, "900 K": -147}, "with_a_coefficient_of_at_least_100_microvolt_per_K": {"highest_power_factor_over_relaxation_time_1e10_W_per_m_K2_s": {"300 K": 9.2}, "doping_at_that_power_factor_per_cm3": {"300 K": 1e+20}, "seebeck_coefficient_at_that_power_factor_microvolt_per_K": {"300 K": -102}}, "gap_of_these_bands_eV": 0.32}, "ground_state": {"method": "r²SCAN+rVV10", "program": "dft", "energy_above_hull_meV_per_atom": 78, "magnetic_order": "none"}, "notes_on_the_results": {"notes": ["The bands are r²SCAN's, corrected by a fit to HSE06's own levels at 87 k-points. Near the edges the fit misses a point that is left out of it by about 7 meV, on average.", "The bands have a gap of 0.32 eV, against a gap of 0.01 eV in r²SCAN with spin–orbit coupling.", "Within 0.3 eV of their bottom, the conduction bands have minima at Γ (one valley).", "If the real crystal has a gap, even HSE06 may leave it too narrow or closed, since the structure was relaxed without one, which can move the bonds that set it.", "The undoped crystal's own electrons and holes change the coefficient by 10 μV/K or more up to 10¹⁹ per cm³ at 600 K and up to 10²⁰ at 900 K, and the second set's often at heavier doping and lower temperature too. Those values hang on the gap, and on giving electrons and holes the same relaxation time.", "The values without an axis are for grains of all orientations side by side. In so low a symmetry the axes are the conductivity's principal ones, which are found anew at each doping and temperature. It can conduct under 5% as well along the third as it does at best, so the coefficient there is of little use, and a few carriers of the other sign can set it.", "The highest power factor is sought among the dopings of 10¹⁷ to 10²¹ per cm³ that give the coefficient the carriers' own sign, and leave the Fermi level within 0.5 eV of the gap. At 300 K its coefficient is under 100 μV/K in size, so the carriers' own conduction of heat would leave a poor thermoelectric.", "The remaining notes are on the crystal's structure and ground state.", "The ground state's bands, in r²SCAN+rVV10, touch or overlap only slightly, and that functional can close a real gap."]}, "run_times": {"this_property": ["r²SCAN single point, 2 runs (6 atoms): 5 s (64 k-points) and 18 s (768 k-points) on 4 vCPUs (AMD EPYC).", "r²SCAN single point with band energies, 2 runs (6 atoms, 384 k-points): 10 s (bands at 483 k-points) and 21 s (bands at 1,711 k-points) on 16 vCPUs (AMD EPYC).", "r²SCAN single point with band energies (6 atoms, 384 k-points, bands at 13 k-points): 11 s on 4 vCPUs (AMD EPYC).", "r²SCAN+SOC single point with band energies, 7 runs (6 atoms, 432 k-points): from 10 s (bands at 4 k-points) to 31 s (bands at 129 k-points) on 16 vCPUs (Intel Xeon), summing to 2.2 min.", "Gaussian-process model of a hybrid's correction to the bands, 4 runs: 1 to 2 s each on 4 vCPUs (Intel Xeon), summing to 5 s.", "HSE06+SOC single point with band energies, 3 runs (6 atoms, 72 k-points, light settings): from 38 s (bands at 19 k-points) to 96 s (bands at 24 k-points) on 16 vCPUs (Intel Xeon), summing to 3.3 min.", "BoltzTraP2, band interpolation and Boltzmann transport (6 atoms, 6 bands, 477 irreducible k-points): 6 s on 4 vCPUs (Intel Xeon).", "BoltzTraP2, band interpolation and search for valleys (6 atoms, 6 bands, 477 irreducible k-points): 4 s on 4 vCPUs (Intel Xeon).", "Together these used 1.7 vCPU-hours."]}}